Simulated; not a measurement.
{"formula": "UGa3", "space_group": "Pm-3m", "property": "Bader charges", "method": {"name": "r²SCAN, with Bader's analysis of the density", "program": "our DFT code", "known_error": "In our tests on over 100 crystals, our DFT code's and VASP's mean charges of an element differed by 0.01 e in the median, and by about 0.3 e at most, in perchlorates, where our DFT code's match a calculation with all the electrons."}, "notes": ["A Bader charge is not an oxidation state: in a salt it's usually smaller, and in an alloy it also counts how the atoms share the space.", "Our own script averages the atoms' charges, and gives any maximum of the density on a bond between two like atoms of a non-metal or metalloid to those atoms.", "Electrons between the atoms, as in an electride, count as an atom's unless the density has a maximum there.", "The values leave out spin–orbit coupling.", "The remaining notes are on the crystal's structure and ground state.", "A partly filled 5f shell has several states in r²SCAN, and a calculation can end in one that is up to 0.1 eV per atom above the lowest, with another gap and another ranking of the magnetic orders. In our tests, r²SCAN's volumes for metals with moments on uranium ran from 4% too small to 7% too large.", "DFT can miss strong correlation in the 5f bands of uranium, so the real states at the Fermi level may be quite different.", "r²SCAN can give a metal moments that are too large, or that the real one lacks, and can choose the wrong order."], "caution": "The crystal's structure or ground state is in some doubt; see the notes after the results.", "values": {"mean_charges_e": {"U": 1.16, "Ga": -0.39}, "mean_basin_volumes_Å3": {"U": 21.2, "Ga": 18.6}}, "structure": {"cell": {"a": 4.256}, "sites": [["U", "1a", 0, 0, 0], ["Ga", "3c", 0, 0.5, 0.5]], "relaxed_in": "r²SCAN", "starting_structure": "a measured one from the Crystallography Open Database"}, "ground_state": {"method": "r²SCAN", "program": "our DFT code", "energy_above_hull_meV_per_atom": 0, "magnetic_order": "antiferromagnetic"}, "notes_on_the_results": {"notes": ["The remaining notes are on the crystal's structure and ground state.", "Learned potentials relaxed some other structures of this formula and put them higher, and DFT didn't calculate them, so one may still be lower.", "The ground state's moments on uranium are the spins alone, without the orbital moments that spin–orbit coupling brings. The real moments on uranium, and their order, may be quite different, and in many such metals they vanish."]}, "run_times": {"this_property": ["Our DFT code, r²SCAN single point with Bader charges (8 atoms, 8×8×8 k-mesh, spin-polarised): 27 s on 4 vCPUs (AMD EPYC)."]}}